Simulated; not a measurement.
{"formula": "Ag2Ga2SeS3", "space_group": "C2", "property": "piezoelectric response", "method": {"name": "r²SCAN, from the Berry phases and stresses of strained cells, the Born charges and the vibrations at Γ, at 0 K", "program": "dft", "known_error": "In our tests of r²SCAN on three crystals like wurtzite, d₃₃ was 2 to 20% from the measured one, and a soft crystal's coefficients, or those whose electrons' and atoms' parts largely cancel, can be much further off."}, "notes": ["The coefficients are the independent ones of one domain, in Voigt's notation, with x along a and y in the plane of a and b. e is for a held strain, and d for a free crystal.", "The remaining notes are on the crystal's structure and ground state.", "r²SCAN puts Cu's and Ag's filled d levels too high, so such a compound's gap is typically 0.6 to 1.1 eV too narrow, and can close."], "values": {"largest_longitudinal_e_C_per_m2": 0.29, "largest_longitudinal_d_pC_per_N": 6.2, "largest_shear_d_pC_per_N": 17.4, "size_of_hydrostatic_d_pC_per_N": 0.1, "largest_longitudinal_g_mV_m_per_N": 71.5, "largest_thickness_coupling_k2_percent": 1.0, "largest_shear_thickness_coupling_k2_percent": 5.0, "largest_clamped_film_e31f_C_per_m2": 0.39, "largest_harvesting_figure_GPa": 1.8, "e_C_per_m2": {"e14": -0.07, "e16": -0.22, "e21": -0.25, "e22": -0.03, "e23": 0.27, "e25": 0.13, "e34": 0.19, "e36": 0.19}, "d_pC_per_N": {"d14": -5.3, "d16": -9.7, "d21": -5.1, "d22": -1.2, "d23": 6.2, "d25": 4.4, "d34": 9.8, "d36": 9.6}, "elastic_constants_GPa": {"C11": 88.7, "C12": 55.8, "C13": 49.7, "C22": 82.6, "C23": 57.1, "C33": 93.3, "C44": 25.0, "C55": 16.2, "C66": 25.7, "C15": -9.2, "C25": -0.5, "C35": 2.3, "C46": -5.9}}, "structure": {"cell": {"a": 11.988, "b": 5.764, "c": 5.876, "beta": 118.56}, "sites": [["Ag", "4c", 0.1349, 0, 0.871], ["Ga", "4c", 0.1261, 0.4826, 0.3805], ["Se", "2a", 0, 0.7102, 0], ["S", "2b", 0, 0.2735, 0.5], ["S", "4c", 0.2489, 0.2325, 0.2919]], "relaxed_in": "r²SCAN", "starting_structure": "a calculated one from the Materials Project"}, "ground_state": {"method": "r²SCAN", "program": "dft", "energy_above_hull_meV_per_atom": 3, "magnetic_order": "none"}, "notes_on_the_results": {"notes": ["The longitudinal e is largest in size along (x, y, z) = (−0.79, 0.59, 0.14), at −0.29 C/m². Of that, +0.69 comes from the electrons with the atoms held, and −0.98 from the atoms' shifts.", "A plate's most nearly longitudinal thickness vibration has a coupling k² of up to 1.0%, with the plate's normal along (x, y, z) = (0.80, 0.59, −0.10). Along it, the static permittivity with the cell held is 9.4, and the stiffness against stretching is 99 GPa. A shear thickness vibration's k² is up to 5.0%, with the normal along (x, y, z) = (−0.40, 0.71, 0.58).", "In a film that its substrate holds in the plane, the transverse coefficient e₃₁,f, which is the charge on its faces for a stretch in the plane, is up to 0.39 C/m² in size, with the film's normal along (x, y, z) = (−0.84, 0.52, 0.15). The harvesting figure e₃₁,f²/ε is up to 1.8 GPa, with the normal along (x, y, z) = (−0.84, 0.52, 0.14), where the film's relative permittivity is 9.5.", "In size, the largest longitudinal d is 6.2 pC/N, along (x, y, z) = (−0.79, 0.60, 0.11). The largest voltage coefficient g of a plate with electrodes on its faces, which is d over the free crystal's permittivity, both along its normal, is 71.5 mV m/N, along (x, y, z) = (0.79, 0.60, −0.10). The largest shear coefficient of any cut is 17.4 pC/N in size, with the field along (x, y, z) = (−0.63, 0.00, 0.78), and the shear in the plane normal to the field. The hydrostatic coefficient, which is the polarisation that an equal pressure on all sides gives, is 0.1 pC/N in size. For a field along the polar axis, in whichever sense gives the larger result, the least of the three principal strain coefficients is −5.5 pC/N."]}, "run_times": {"this_property": ["r²SCAN DFPT Γ-point phonons, permittivity and Born charges with their ground state (8 atoms, 128 k-points, 480-point k-mesh for the field's response in a reduced basis): 7.3 min on 16 vCPUs (AMD EPYC).", "r²SCAN single point with Berry-phase polarisation, 9 runs (8 atoms, 6×6×6 k-mesh): 47 to 96 s each on 4 vCPUs, summing to 11 min.", "Together these used 2.7 vCPU-hours."]}}